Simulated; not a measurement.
{"formula": "K2MoO3S", "space_group": "C2/m", "property": "surface energy and band edges", "of": {"face": "(2 0 -1)", "termination": "K, with KOS at 0.96 Å beneath it as cut"}, "method": {"name": "r²SCAN on a slab, with HSE06 for the band edges that are marked so", "program": "dft", "known_error": "In our tests on ten faces, ionisation energies were on average 0.4 eV off in HSE06 and 0.8 in r²SCAN, and up to 1.1 and 1.7 too low (MgO), and seven faces' affinities 0.3 and 0.4 eV off on average, and up to 0.9 and 1.2; the surface energy is untested."}, "notes": ["The cut breaks 11.9 K–O (2.79 to 3.11 Å) and 4.0 K–S (3.17 Å) bonds per nm², for the two new faces together.", "The slab is bare and stoichiometric. A learned potential (PET-OMat) chose its cut and starting positions, from which r²SCAN relaxed it, with its middle held. A reconstruction may have been missed.", "The remaining notes are on the crystal's structure and ground state.", "In a wide-gap oxide of Ti, V, Nb, Ta, Mo or W, the gap in r²SCAN is typically 0 to 15% below the measured edge of absorption, by our tests."], "structure": {"cell": {"a": 12.953, "b": 6.144, "c": 7.611, "beta": 109.24}, "sites": [["K", "4i", 0.0077, 0, 0.2952], ["K", "4i", 0.3265, 0, 0.7645], ["Mo", "4i", 0.3503, 0, 0.2908], ["O", "4i", 0.4493, 0, 0.1802], ["O", "8j", 0.1343, 0.2659, 0.5699], ["S", "4i", 0.1811, 0, 0.0824]], "relaxed_in": "r²SCAN", "starting_structure": "a calculated one from the Materials Project", "slab": {"atoms": 42, "thickness_A": 17.0, "surface_cell": {"a": 6.14, "b": 8.76, "gamma": 69.5}}}, "values": {"surface_energy_J_per_m2": 0.17, "ionisation_energy_eV": 4.85, "electron_affinity_eV": 1.6, "ionisation_energy_hse06_eV": 5.32, "electron_affinity_hse06_eV": 1.29, "gap_at_face_eV": 3.25, "tensile_surface_stress_averaged_over_directions_N_per_m": 0.1, "outer_atoms_move_out_from_slab_middle_A": {"K": -0.32}}, "ground_state": {"method": "r²SCAN", "program": "dft", "energy_above_hull_meV_per_atom": 0, "magnetic_order": "none"}, "run_times": {"this_property": ["The learned potential PET-OMat, first guess at the structure, which DFT may not use (14 atoms): 11 s on 4 vCPUs (AMD EPYC).", "The learned potential PET-OMat, screening and relaxations of candidate slabs, 3 runs (at most 128 atoms): from 2.1 min (1 face) to 9.7 min (16 faces) on 16 vCPUs (AMD EPYC), summing to 15 min.", "r²SCAN relaxation in a fixed cell, 8 runs (9 k-points, cell with vacuum): from 13 s (28 atoms, 6 steps) to 31 s (42 atoms, 5 steps) on 16 vCPUs (AMD EPYC), summing to 2.8 min.", "r²SCAN single point, 6 runs (cell with vacuum): from 10 s (28 atoms, 16 k-points) to 21 s (42 atoms, 12 k-points) on 16 vCPUs (AMD EPYC), summing to 1.8 min.", "r²SCAN single point, 9 runs: from 11 s (14 atoms, 48 k-points) to 35 s (28 atoms, 12 k-points, cell with vacuum) on 4 vCPUs (AMD EPYC), summing to 3.2 min.", "r²SCAN single point with band energies, 4 runs (42 atoms, cell with vacuum): from 29 s to 48 s (both of those: 16 k-points, bands at 13 k-points) on 16 vCPUs, summing to 2.6 min.", "r²SCAN single point with band energies, 2 runs (14 atoms, bands at 1 k-point): 8 s (3×3×3 k-mesh) and 9 s (30 k-points) on 4 vCPUs (AMD EPYC).", "HSE06 single point with band energies (14 atoms, 3×3×3 k-mesh, bands at 2 k-points): 15 s on 16 vCPUs (AMD EPYC).", "HSE06 single point, 4 runs (28 atoms, 4 k-points, cell with vacuum): 18 to 27 s each on 16 vCPUs (AMD EPYC), summing to 92 s.", "Together these used 6.5 vCPU-hours.", "These runs were for 4 cuts of its faces together."]}}